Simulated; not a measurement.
{"formula": "Pb2SbAt", "space_group": "R-3m", "property": "Mössbauer parameters", "of": {"nucleus": "121Sb"}, "method": {"name": "r²SCAN+rVV10", "program": "dft", "known_error": "In our tests its isomer shifts missed 16 measured ones by 0.5 mm/s on average, and its quadrupole couplings missed 83 measured ones of various elements, three of them Sb's, by 10% in the median."}, "notes": ["The parameters are for atoms at rest. Velocities are for the γ ray of 37.13 keV. The coupling is eQVzz, for the ground level's tabulated quadrupole moment Q of −543 mb (Stone, IAEA, INDC(NDS)-0833, 2021).", "The isomer shift is against InSb, from the density at the nucleus by a straight line that is fitted to the measured shifts of 16 sites. In our tests that line put InSb itself at +0.47 mm/s, and not at zero. How well it ranks similar crystals hasn't been tested.", "Spin–orbit coupling is left out, which can move the gradients at and beside Pb, Sb and At. In our tests it moved some heavy elements' by next to nothing, and Bi's in Bi₂Se₃ by over half.", "The remaining notes are on the crystal's structure and ground state.", "Nearly all the compounds of At from which the hull is built are copies of like elements' compounds, so a missing competing phase is likelier than usual.", "Spin–orbit coupling, left out unless a result names it, is strong in At. In our r²SCAN tests it raised four astatides' formation energies by 0.2 eV per At atom, lowered KAtF₄'s by as much, and narrowed the astatides' gaps by up to 0.9 eV."], "caution": "The crystal's structure or ground state is in some doubt; see the notes after the results.", "structure": {"cell": {"a": 4.617, "c": 23.668}, "sites": [["Pb", "6c", 0, 0, 0.2642], ["Sb", "3a", 0, 0, 0], ["At", "3b", 0, 0, 0.5]], "relaxed_in": "r²SCAN+rVV10", "starting_structure": "a guess, made by putting other elements into another crystal's structure, with its cell estimated from like compounds, by learned potentials and a fit to DFT's volumes"}, "values": {"sites": {"Sb": {"isomer_shift_mm_per_s": 0.03, "quadrupole_coupling_mm_per_s": 2.36, "Vzz_1e21_V_per_m2": -5.37, "asymmetry": 0, "Vzz_axis": "along c"}}}, "ground_state": {"method": "r²SCAN+rVV10", "program": "dft", "energy_above_hull_meV_per_atom": 0, "magnetic_order": "none"}, "notes_on_the_results": {"notes": ["By Löwdin's projections, Sb's valence shell holds 1.61 s and 3.62 p electrons, of which the p orbital along the axis of Vzz holds 1.25 electrons, and the two across it 1.19 each on average. These counts move charge from anions to cations, so they compare only between sites with like neighbours, and to about 0.03 electron. In our tests an imbalance of under 0.2 electron followed the gradient poorly. In a few test crystals an s electron was worth about −19 mm/s of shift, and a p electron +1.", "The remaining notes are on the crystal's structure and ground state.", "The ground state's bands, in r²SCAN+rVV10, touch or overlap only slightly, and that functional can close a real gap.", "Spin–orbit coupling takes the ground state's density of states at the Fermi level from 0.01 to 0.04 per eV per atom."]}, "run_times": {"this_property": ["r²SCAN+rVV10 single point with electric field gradients, 2 runs (4 atoms): 6 s (2,916 k-points) and 10 s (6,912 k-points) on 16 vCPUs (AMD EPYC).", "r²SCAN+rVV10 single point (4 atoms, 1,728 k-points): 45 s on 4 vCPUs (Intel Xeon).", "Together these used 7.3 vCPU-minutes."]}}